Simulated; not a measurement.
{"formula": "Mo", "space_group": "Im-3m", "property": "thermal expansion", "method": {"name": "the quasi-harmonic approximation to first order (Grüneisen's relation), by finite displacements in r²SCAN", "program": "The DFT code for the forces and stresses, with our own scripts for the phonons and their sums", "known_error": "In our test of r²SCAN on 24 metals, mostly elements, the mean coefficient near 300 K was typically 10% from the measured one, and nine in ten were within 27%."}, "notes": ["The phonons are frozen waves at 8 special wavevectors, in supercells of up to 6 atoms, with the crystal pulled and pushed by up to 0.8%.", "The modes and the stiffness are kept as at 0 K, so above 300 K a real crystal's coefficient usually rises further than these do.", "The full quasi-harmonic approximation, which lets the crystal soften as it swells, is no surer than the first order. Here it takes each frequency as a straight line in the strain, which raised its value by 1 to 8% in our test on seven cubic crystals.", "In our test, a finer set of wavevectors typically moved the Grüneisen parameter of a group of modes by under 0.1, but by up to 0.4, and its mean frequency by up to 6%.", "Left out are defects, melting and other changes of phase, and any anharmonicity beyond the modes' shift with strain.", "The electrons are smeared by 0.25 eV, which weakens any anomaly that comes from the Fermi surface.", "A mean coefficient is over the directions, and at one temperature unless a range is named. The bulk moduli are Reuss's bound. Those at 0 and 300 K are the static lattice's at those temperatures' volumes, so they have only the softening that comes from swelling. The modes are grouped by frequency, and their Grüneisen parameters are weighted by heat capacity. Those, the thermal pressures and any compliances are at the volume of 0 K with zero-point motion, and the mean coefficient is the thermal pressure over three times the modulus there."], "structure": {"cell": {"a": 3.151}, "sites": [["Mo", "2a", 0, 0, 0]], "relaxed_in": "r²SCAN", "starting_structure": "a measured one from the Crystallography Open Database"}, "values": {"mean_linear_expansion_at_300_K_1e-6_per_K": 5.1, "mean_linear_expansion_by_temperature_1e-6_per_K": {"100 K": 2.9, "200 K": 4.6, "300 K": 5.1, "400 K": 5.2, "500 K": 5.3, "700 K": 5.4, "1000 K": 5.4, "1300 K": 5.4}, "mean_linear_expansion_from_300_to_1000_K_1e-6_per_K": 5.4, "fully_quasi_harmonic_expansion_at_300_K_1e-6_per_K": 5.2, "mean_gruneisen_parameter_at_300_K": 1.64, "mean_frequency_by_third_of_the_modes_cm-1": {"lowest": 148, "middle": 199, "highest": 239}, "gruneisen_parameter_by_third_of_the_modes": {"lowest": 1.6, "middle": 1.6, "highest": 1.9}, "part_of_mean_expansion_by_third_of_the_modes_1e-6_per_K": {"lowest": 1.6, "middle": 1.6, "highest": 1.9}, "thermal_pressure_at_300_K_MPa_per_K": 4.1, "zero_point_swelling_percent_of_volume": 0.24, "volume_at_300_K_Å3_per_atom": 15.72, "density_at_300_K_g_per_cm3": 10.13, "static_bulk_modulus_GPa": 272, "bulk_modulus_at_0_K_GPa": 270, "bulk_modulus_at_300_K_GPa": 267, "heat_capacity_at_constant_pressure_at_300_K_J_per_K_mol_atoms": 23.8, "specific_heat_at_300_K_J_per_g_K": 0.248, "electrons_part_of_heat_capacity_J_per_K_mol_atoms": 0.5}, "measured": ["The measured bulk modulus is 259 GPa, at room temperature, from ultrasonic speeds of sound, on a polycrystal (Li et al., Annual Report for DoE/NNSA Grant DEFG5206NA2621, 2008).", "The measured heat capacity is 24.1 J/(K·mol of atoms), at 298 K (quoted by the CRC Handbook of Chemistry and Physics, 2000).", "The measured Grüneisen parameter is 1.45, from expansion, compressibility and heat capacity (assessed by Murali et al., arXiv:1504.03537, 2015).", "Measured: Grüneisen parameter 1.57 (293 K, from expansion).", "Measured: Grüneisen parameter 1.57 (bcc).", "Measured: Grüneisen parameter 1.6 (bcc, 293 K).", "Measured: bulk modulus 273 GPa (bcc, 298 K).", "Measured: bulk modulus 272.5 GPa (300 K).", "Measured: density 10.2 g/cm³ (bcc, 298 K).", "Measured: density 10.2 g/cm³ (cubic).", "Measured: density 10.22 g/cm³ (at STP).", "Measured: heat capacity 24.06 J/(mol K), or 24.06 J/(K·mol of atoms) (bcc, 298.15 K).", "Measured: heat capacity 24.5 J/(mol K) (bcc, 293 K).", "Measured: heat capacity 24 J/(mol K) (bcc, 298 K).", "Measured: linear thermal expansion coefficient 5.3 10⁻⁶/K (273 to 293 K).", "Measured: linear thermal expansion coefficient 5 10⁻⁶/K (polycrystal, 298 to 373 K, dilatometry).", "Measured: linear thermal expansion coefficient 4.8 10⁻⁶/K (bcc, 273 to 373 K).", "Measured: volume 15.59 Å³/atom (diffraction).", "Measured: volume 15.58 Å³/atom (diffraction)."], "ground_state": {"method": "r²SCAN", "program": "dft", "energy_above_hull_meV_per_atom": 0, "magnetic_order": "none"}, "notes_on_the_results": {"notes": ["The wavevectors were chosen by the learned potentials PET-OMAD and PET-MAD, which give 5.5 and 5.7 × 10⁻⁶/K for the mean coefficient, on structures that the potentials relaxed and DFT didn't. In our tests such a set typically missed a denser one's mean coefficient by 1%, and one time in ten by 4%.", "No mode at these wavevectors has a negative Grüneisen parameter.", "In DFT the crystal passes our test of stability at the wavevectors that give these numbers, near the volume that zero-point motion gives it. It is stable throughout the zone in the learned potentials PET-OMAD, PET-MAD and PET-OMat, on structures that the potentials relaxed and DFT didn't.", "A separate calculation of its harmonic spectrum, by frozen waves, found no imaginary mode at its own wavevectors."]}, "run_times": {"this_property": ["The learned potential PET-OMAD, relaxation, and quasi-harmonic phonons in supercells (1-atom unit cell): 19 s on 4 vCPUs (AMD EPYC).", "The learned potential PET-MAD, relaxation, and quasi-harmonic phonons in supercells (1-atom unit cell): 25 s on 4 vCPUs (AMD EPYC).", "The learned potential PET-OMat, relaxation, and quasi-harmonic phonons in supercells (1-atom unit cell): 19 s on 4 vCPUs (AMD EPYC).", "r²SCAN single point, 24 runs: from 3 s (1 atom, 25×25×25 k-mesh) to 48 s (6 atoms, 336 k-points) on 4 vCPUs, summing to 9.8 min.", "Together these used 44 vCPU-minutes."]}}